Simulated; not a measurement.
{"formula": "ScBO3", "space_group": "R-3c", "property": "point defect", "of": {"defect": "Ge on B's site"}, "method": {"name": "r²SCAN supercell at one k-point, searched from several starting structures in PBEsol, corrected for its size, and set against HSE06's band edges", "program": "VASP 6.6.1, with our DFT code for the band edges and the permittivity, and pydefect 0.10.1 for the correction", "known_error": "Twenty donors' levels were 0.15 eV from measured ones on average, but the seven deeper than 0.1 eV were 0.4 off and the worst 1.4; formation energies were 0.5 eV off for Schottky and Frenkel pairs, nearly all in halides, and a like calculation of neutral oxygen vacancies was 0.8 eV off."}, "notes": ["Charges from +1 to −3 were calculated, in a supercell of 80 atoms whose images lie 9.5 Å apart. There, at one mean-value k-point, away from Γ, VASP relaxed 13 defect structures with PBEsol, and then, with r²SCAN, the best at each charge that the defect held. A relaxation stops, often at its first step in the second functional, once it is predicted to gain under 4 meV more in the first or 8 meV in the second, and that gain is counted. One that runs out of steps may have up to 50 meV left. The size correction (after Kumagai and Oba) uses a static permittivity of 12.6 to 13.4 by axis.", "The remaining notes are on the crystal's structure and ground state.", "The gap in r²SCAN is typically 20 to 30% too narrow, by our tests."], "caution": "Some of these results are doubtful; see the notes after them.", "values": {"host_band_gap_eV": 6.3, "stable_charges": [1, -1], "further_charges_may_be_stable": true, "transition_levels": [{"charges": "+1/-1", "above_valence_band_eV": 4.4, "below_conduction_band_eV": 1.9}], "formation_energy_with_fermi_level_at_valence_band_top_eV": {"+1": -1.88, "0": 2.72, "-1": 6.91}, "formation_energy_with_fermi_level_in_mid_gap_eV": 1.27, "growth_for_these_energies": {"favours_the_defect": "most", "chemical_potentials_from_elements_at_0_K_eV": {"Ge": 0.0, "B": -2.51}, "in_equilibrium_with": ["elemental Ge", "solid Sc₂GeO₅ from the Materials Project", "solid Sc₂Ge₂O₇ from the Materials Project"]}, "capture_of_a_carrier": {"charge_before": -1, "captures": "hole", "zero_phonon_line_eV": 4.19, "relaxation_energy_eV": 1.43, "mean_phonon_energy_meV": 66, "huang_rhys_factor": 21.6, "classical_barrier_to_nonradiative_capture_eV": 1.33, "emission_peak_if_radiative_eV": 2.76, "emission_width_at_300_K_eV": 0.78}}, "structure": {"cell": {"a": 4.763, "c": 15.302}, "sites": [["Sc", "6b", 0, 0, 0], ["B", "6a", 0, 0, 0.25], ["O", "18e", 0.2893, 0, 0.25]], "relaxed_in": "r²SCAN", "starting_structure": "a measured one from the Crystallography Open Database"}, "ground_state": {"method": "r²SCAN", "program": "our DFT code", "energy_above_hull_meV_per_atom": 0, "magnetic_order": "none"}, "notes_on_the_results": {"notes": ["Aligned by the mean electrostatic potential, HSE06's valence-band top lies 0.82 eV below r²SCAN's, and its conduction-band bottom 0.64 eV above r²SCAN's, whose gap is 4.84 eV with the supercell's settings. Unless it is said below, a deep level stays put while those edges move, so its depth changes by that edge's shift.", "The level (+1/−1) takes more than one electron at once (negative U), and there the charge 0 lies 0.20 eV higher.", "At a charge of +1, it has 6 O at 1.79 to 2.11 Å, where B had 3 O at 1.38 Å, and lies 0.9 Å off the site. At a charge of −1, it has 3 O at 1.85 Å, where B had 3 O at 1.38 Å, and lies 0.8 Å off the site. At a charge of −2, with one unpaired electron and 62% of the atoms' spin on two Sc, it has 3 O at 1.86 Å, where B had 3 O at 1.38 Å, and lies 0.8 Å off the site.", "At a charge of −1 the defect can capture a hole from the valence-band top, which frees 4.19 eV. The atoms then move, by 2.7 amu^½ Å in mass-weighted distance, and give 1.43 eV to phonons, so the emission peaks at 2.76 eV. Of that relaxation, 0.36 eV is the correction for the cell's size, mostly for the ions' polarisation beyond it. The motion and its forces are only those within the cell. By the forces that set off that motion, the phonons' mean energy is 66 meV, and so the Huang–Rhys factor is 22. That makes the band 0.73 eV wide at half its height in the cold, and 0.78 eV at 300 K. The two states' parabolas cross 1.3 eV up, which is the classical barrier to capture without light. Any error in HSE06's gap passes into these energies. This capture is at the level (0/−1), 4.19 eV above the valence-band top and 2.10 eV below the conduction-band bottom. That isn't among the levels above, since the state at a charge of 0 misses being stable by 0.20 eV where it comes nearest. In that state, with one unpaired electron and 44% of the atoms' spin on one Ge, it has 3 O at 1.80 Å, where B had 3 O at 1.38 Å, and lies 0.7 Å off the site. Stiff modes rule the phonons' mean energy, so the Huang–Rhys factor is a lower bound. The hole is taken from its band's edge, though by this method it first traps itself in this crystal, by 0.74 eV, which would lower the zero-phonon line by as much. In our tests in GaN, this method's emission peaks were 0.15 to 0.9 eV too low.", "At a charge of −2 the last electron lies on the host, is repelled by the defect, and is bound by less than the conduction-band bottom moves from r²SCAN to HSE06, so that charge isn't counted. Whether a charge more negative than −1 is stable isn't known, since that turns on an energy that this method can't give.", "These numbers aren't settled, and are only for information. With the Fermi level at the valence-band top, the formation energy came out at 12.93 eV at a charge of −2 and 19.39 eV at −3. Counted from the valence-band top, the runs put the level (−1/−2) at 6.02 eV.", "O₂ is taken as no richer than at 1000 K and 1 bar, and all else is at 0 K. With the Fermi level less than 1.88 eV above the valence-band top its energy is below zero, so it would form until it had pushed the Fermi level back.", "Only the nearest neighbours are listed, so longer bonds may be left out. HSE06 often makes so wide a gap too narrow, by a few tenths of an eV or, in the widest, by over 2 eV, so levels may lie further from one edge or both than is given, and one just inside the true gap may be missed. The edges' error also passes into the formation energies of charged states, and of those with a shallow or localised carrier."]}, "run_times": {"this_property": ["Our DFT code, r²SCAN single point (10 atoms, 108 k-points): 5 s on 4 vCPUs (AMD EPYC).", "Our DFT code, HSE06 single point with band energies (10 atoms, 4×4×4 k-mesh, bands at 1 k-point): 11 s on 16 vCPUs (AMD EPYC).", "Our DFT code, r²SCAN single point with band energies (10 atoms, 196 k-points, bands at 4 k-points): 7 s on 4 vCPUs (AMD EPYC).", "Our DFT code, r²SCAN DFPT Γ-point phonons, permittivity and Born charges with their ground state (10 atoms, 108 k-points, further k-points of its own for the field's response): 11 s on 16 vCPUs (AMD EPYC).", "pydefect, finite-size charge corrections, 15 runs: 3 to 4 s each on 4 vCPUs (Intel Xeon), summing to 51 s.", "Its runs, timed or not, include those on the perfect crystal, and any on an element, but not those behind its hull of competing phases."]}}